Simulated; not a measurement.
{"formula": "SiS2", "space_group": "P2_1/c", "property": "point defect", "of": {"defect": "Cl on S's site", "site": ["S", "4e", 0.4054, 0.1372, 0.5843]}, "method": {"name": "r²SCAN supercell at one k-point, searched from several starting structures in PBEsol, corrected for its size, and set against HSE06's band edges", "program": "VASP 6.6.1, with our DFT code for the band edges and the permittivity, and pydefect 0.10.1 for the correction"}, "notes": ["The remaining notes are on the crystal's structure and ground state.", "The gap in r²SCAN is typically 20 to 30% too narrow, by our tests."], "caution": "Some of these results are doubtful; see the notes after them.", "values": {"host_band_gap_eV": 3.86, "stable_charges": [1, 0, -1], "transition_levels": [{"charges": "+1/0", "above_valence_band_eV": 2.51, "below_conduction_band_eV": 1.35}, {"charges": "0/-1", "above_valence_band_eV": 2.94, "below_conduction_band_eV": 0.92}], "formation_energy_with_fermi_level_at_valence_band_top_eV": {"+1": -0.69, "0": 1.82, "-1": 4.76}, "formation_energy_with_fermi_level_in_mid_gap_eV": 1.24, "growth_for_these_energies": {"favours_the_defect": "most", "chemical_potentials_from_elements_at_0_K_eV": {"Cl": -1.84, "S": -1.11}, "in_equilibrium_with": ["elemental Si", "solid Si₂S₃Cl₂ from OQMD"]}, "unpaired_electrons": {"+1": 0, "0": 1, "-1": 0}, "capture_of_a_carrier": {"charge_before": 0, "captures": "hole", "zero_phonon_line_eV": 2.51, "relaxation_energy_eV": 1.06, "mean_phonon_energy_meV": 32, "huang_rhys_factor": 33.7, "classical_barrier_to_nonradiative_capture_eV": 0.49, "emission_peak_if_radiative_eV": 1.44, "emission_width_at_300_K_eV": 0.58}}, "structure": {"cell": {"a": 7.39, "b": 7.52, "c": 15.081, "beta": 101.89}, "sites": [["Si", "4e", 0.0591, 0.1406, 0.3365], ["Si", "4e", 0.1966, 0.1294, 0.6645], ["Si", "4e", 0.3653, 0.1295, 0.0009], ["S", "4e", 0.0863, 0.611, 0.9036], ["S", "4e", 0.0894, 0.1276, 0.921], ["S", "4e", 0.2242, 0.6228, 0.2308], ["S", "4e", 0.2554, 0.1409, 0.2495], ["S", "4e", 0.4054, 0.1372, 0.5843], ["S", "4e", 0.4143, 0.6184, 0.5713]], "relaxed_in": "r²SCAN", "starting_structure": "a calculated one from the Materials Project"}, "ground_state": {"method": "r²SCAN", "program": "our DFT code", "energy_above_hull_meV_per_atom": 18, "magnetic_order": "none"}, "notes_on_the_results": {"notes": ["Charges from +1 to −1 were calculated, in a supercell of 72 atoms whose images lie 10.5 Å apart. There, at one mean-value k-point, away from Γ, VASP relaxed 14 defect structures with PBEsol, and then, with r²SCAN, the best at each charge that the defect held. A relaxation stops, often at its first step in the second functional, once it is predicted to gain under 4 meV more in the first or 8 meV in the second, and that gain is counted. One that runs out of steps may have up to 50 meV left. The size correction (after Kumagai and Oba) uses a static permittivity of 5.5 to 6.4 by axis. Of three sites it is on the one that is lowest at a charge of +1, by 0.08 and 0.09 eV in PBEsol. Its other charges were started only there, and on another site its levels may differ. Of the six sites that S has, only three were calculated.", "Aligned by the mean electrostatic potential, HSE06's valence-band top lies 0.46 eV below r²SCAN's, and its conduction-band bottom 0.20 eV above r²SCAN's, whose gap is 3.20 eV with the supercell's settings. Unless it is said below, a deep level stays put while those edges move, so its depth changes by that edge's shift.", "At a charge of +1, it has 2 Si at 2.28 Å, where S had 2 Si at 2.15 Å. At a charge of 0, with one unpaired electron and 51% of the atoms' spin on one Si, it has 1 Si at 2.05 Å, where S had 2 Si at 2.15 Å (of which 1 Si is now 3.05 Å away), and lies 0.7 Å off the site. At a charge of −1, it has 1 Si at 2.14 Å, where S had 2 Si at 2.15 Å (of which 1 Si is now 2.97 Å away), and lies 0.9 Å off the site.", "At a charge of 0 the defect can capture a hole from the valence-band top, which frees 2.51 eV. The atoms then move, by 6.6 amu^½ Å in mass-weighted distance, and give 1.06 eV to phonons, so the emission peaks at 1.44 eV. Of that relaxation, 0.06 eV is the correction for the cell's size, mostly for the ions' polarisation beyond it. The motion and its forces are only those within the cell. By the forces that set off that motion, the phonons' mean energy is 32 meV, and so the Huang–Rhys factor is 34. That makes the band 0.43 eV wide at half its height in the cold, and 0.58 eV at 300 K. The two states' parabolas cross 0.49 eV up, which is the classical barrier to capture without light. Any error in HSE06's gap passes into these energies. Stiff modes rule the phonons' mean energy, so the Huang–Rhys factor is a lower bound. The hole is taken from its band's edge, though by this method it first traps itself in this crystal, by 0.19 eV, which would lower the zero-phonon line by as much. In our tests in GaN, this method's emission peaks were 0.15 to 0.9 eV too low.", "Cl₂ is taken as no richer than at 1000 K and 1 bar, and all else is at 0 K. With the Fermi level less than 0.69 eV above the valence-band top its energy is below zero, so it would form until it had pushed the Fermi level back.", "Only the nearest neighbours are listed, so longer bonds may be left out. HSE06 often makes so wide a gap too narrow, by a few tenths of an eV or, in the widest, by over 2 eV, so levels may lie further from one edge or both than is given, and one just inside the true gap may be missed. The edges' error also passes into the formation energies of charged states, and of those with a shallow or localised carrier.", "The remaining notes are on the crystal's structure and ground state.", "The crystal lies 18 meV per atom above another structure of this formula, one built by analogy with a form of GeS₂, in space group P2_1/c too, whose strongest bonds, judged by their lengths, form layers.", "Another structure of this formula, a measured one (COD 1010272) in space group Ibam, whose strongest bonds, judged by their lengths, form chains, lies 16 meV per atom below the crystal."], "on_the_method": {"known_error": "Twenty donors' levels were 0.15 eV from measured ones on average, but the seven deeper than 0.1 eV were 0.4 off and the worst 1.4; formation energies were 0.5 eV off for Schottky and Frenkel pairs, nearly all in halides, and a like calculation of neutral oxygen vacancies was 0.8 eV off."}}, "run_times": {"this_property": ["Our DFT code, r²SCAN single point (36 atoms, 12 k-points): 10 s on 4 vCPUs (AMD EPYC).", "Our DFT code, HSE06 single point with band energies (36 atoms, 9 k-points, bands at 1 k-point): 1.7 min on 32 vCPUs (AMD EPYC).", "Our DFT code, r²SCAN single point with band energies (36 atoms, 24 k-points, bands at 4 k-points): 14 s on 16 vCPUs (AMD EPYC).", "Our DFT code, r²SCAN DFPT Γ-point phonons, permittivity and Born charges with their ground state (36 atoms, 12 k-points, further k-points of its own for the field's response): 2.0 min on 16 vCPUs (AMD EPYC).", "pydefect, finite-size charge corrections, 15 runs: 2 to 3 s each on 4 vCPUs (AMD EPYC), summing to 35 s.", "Its runs, timed or not, include those on the perfect crystal, and any on an element, but not those behind its hull of competing phases."]}}